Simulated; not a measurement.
{"formula": "PbCuPuS3", "space_group": "P2_1/m", "property": "band gap", "method": {"name": "HSE06, without phonons or spin–orbit coupling", "program": "dft", "known_error": "We have no test on such magnets, and in our tests on four magnetic dioxides of actinides HSE06 missed the measured gap by 0.3 eV on average."}, "notes": ["Spin–orbit coupling, which is left out, may narrow this gap.", "In our tests on 186 insulators with lead, it took 0.3 eV off the gap in the median, and up to 1.4.", "HSE06 with spin–orbit coupling isn't set up here for magnets.", "Coordinates of k are in the reciprocal axes of the conventional cell.", "The remaining notes are on the crystal's structure and ground state.", "A partly filled 5f shell has several states in r²SCAN, and a calculation can end in one that is up to 0.1 eV per atom above the lowest, with another gap and another ranking of the magnetic orders. An order of the 5f electrons can distort a crystal far more here than it really does: in our tests it strained a cubic one by 3.5%.", "r²SCAN puts the filled 5f levels of plutonium too high and the empty ones too low, so the real gap may be much wider than r²SCAN's.", "The ground state's two gaps alone don't show whether spin–orbit coupling has inverted the bands.", "r²SCAN can choose the wrong magnetic order, or give one to a crystal that really has none."], "caution": "The crystal's structure or ground state is in some doubt; see the notes after the results.", "structure": {"cell": {"a": 4.001, "b": 10.538, "c": 6.78, "beta": 107.04}, "sites": [["Pb", "2e", 0.3144, 0.25, 0.4896], ["Cu", "2e", 0.5284, 0.25, 0.0572], ["Pu", "2a", 0, 0, 0], ["S", "2e", 0.9225, 0.25, 0.8544], ["S", "4f", 0.365, 0.5752, 0.7256]], "relaxed_in": "r²SCAN", "starting_structure": "a calculated one from the Alexandria database"}, "values": {"band_gap_eV": 1.89, "gap_type": "direct", "valence_top_at": "zone-boundary point k = (0, 0, 0.5)", "conduction_bottom_at": "zone-boundary point k = (0, 0, 0.5)", "least_direct_gap_eV": 1.89, "band_gap_with_spin_orbit_eV": null}, "ground_state": {"method": "r²SCAN", "program": "dft", "energy_above_hull_meV_per_atom": 15, "band_gap_eV": 0.49, "band_gap_with_spin_orbit_eV": 0.23, "magnetic_order": "ferromagnetic", "kind_of_order_is_decided_in_this_method": false}, "notes_on_the_results": {"notes": ["Both edges belong to the majority spin.", "The remaining notes are on the crystal's structure and ground state.", "The crystal's relaxation began in space group Cmcm with 12 atoms in the primitive cell, and didn't keep that symmetry.", "The ground state's moments on plutonium are the spins alone, without the orbital moments that spin–orbit coupling brings. The real moments on plutonium, and their order, may be quite different, or they may vanish.", "The magnetic order is undecided, since an order that lay near or below parallel spins in rougher runs has no final run on this structure.", "The gap depends on the magnetic order: on the k-points of the final runs in r²SCAN, an order with opposed spins at +6.6 meV per Pu has a gap about 0.3 eV wider than the given order's."]}, "run_times": {"this_property": ["HSE06 single point with band energies, 2 runs (12 atoms, 24 k-points, bands at 5 k-points, spin-polarised): 4.8 to 9.8 min each on 16 vCPUs.", "PBEsol+U single point, 2 runs (12 atoms, 12 k-points, spin-polarised): 27 s to 1.8 min each on 4 vCPUs (Intel Xeon).", "PBEsol+U search for the lowest filling of the orbitals (12 atoms, 12 k-points, spin-polarised, light settings): 98 s on 4 vCPUs (Intel Xeon).", "Together these used 4.1 vCPU-hours."]}}